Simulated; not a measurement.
{"formula": "TlAg2RhF6", "space_group": "R-3", "property": "relaxed structure and formation energy", "method": {"name": "r²SCAN", "program": "our DFT code", "known_error": "On oxides and halides in our tests, it missed measured formation enthalpies by 0.07 eV per atom and volumes by 1% on average. Its competing phases and elements may have used any of our builds. Put on one zero, their energies agreed within 0.13 meV per atom in nine of ten, but about one magnetic run in fifty ended in another state."}, "notes": ["A learned potential took the relaxation's first steps, and DFT finished it. No distortion of lower symmetry was looked for, except any that an order of spins or orbitals brings, so the crystal may be unstable against one.", "The values with spin–orbit coupling rest on a further run, with no atom moved. All the others leave it out. In our tests on six compounds, our DFT code and VASP differed by 0.01 eV per atom on average in the coupling's effect on the formation energy.", "The hull is built from a list of measured and predicted phases of these elements, in the same method. Most of those were relaxed by a learned potential and then loosely by DFT, which in a few left the potential's cell as it was.", "In our tests the cohesive energies of 22 transition metals missed by 0.4 eV per atom on average, and a compound carries its elements' errors in proportion.", "Without spin–orbit coupling, which lowers free atoms of Tl, Pb, Bi and Po, the cohesive energy is too high.", "The formation energy is relative to hcp Tl, fcc Ag, fcc Rh and F₂ molecules.", "Our list of phases has no other structure of this formula, so none was compared.", "r²SCAN puts Cu's and Ag's filled d levels too high, so such a compound's gap is typically 1 to 2 eV too narrow, and can close."], "structure": {"cell": {"a": 6.314, "c": 13.582}, "sites": [["Tl", "3a", 0, 0, 0], ["Ag", "6c", 0, 0, 0.255], ["Rh", "3b", 0, 0, 0.5], ["F", "18f", 0.0089, 0.2648, 0.4185]], "relaxed_in": "r²SCAN", "before_relaxation": {"source": "a calculated one from the Alexandria database", "space_group": "R-3", "cell": {"a": 6.352, "c": 14.529}, "sites": [["Tl", "3a", 0, 0, 0], ["Ag", "6c", 0, 0, 0.2665], ["Rh", "3b", 0, 0, 0.5], ["F", "18f", 0.0066, 0.2633, 0.42]]}}, "values": {"formation_energy_eV_per_atom": -1.602, "energy_above_hull_meV_per_atom": 30, "cohesive_energy_eV_per_atom": 3.46, "band_gap_eV": 1.93, "gap_is_direct": false, "least_direct_gap_eV": 2.16, "density_g_per_cm3": 6.77, "volume_Å3_per_atom": 15.63, "magnetic_order": "none", "formation_energy_with_spin_orbit_eV_per_atom": -1.583, "band_gap_with_spin_orbit_eV": 1.87, "least_direct_gap_with_spin_orbit_eV": 2.08, "dimensions_of_bonding": 3, "is_polar": false, "nearest_neighbours_Å": {"Rh–F": 1.98, "Ag–F": 2.33, "Tl–F": 2.67}, "neighbours": {"Tl": "6 F at 2.67 Å and 2 Ag at 3.46 Å [TlF₆ octahedron, angles 77 to 103°]", "Ag": "6 F (3 at 2.33 and 3 at 2.76 Å), 1 Rh at 3.33 Å and 1 Tl at 3.46 Å", "Rh": "6 F at 1.98 Å [RhF₆ octahedron]", "F": "1 Rh at 1.98 Å, 2 Ag at 2.33 and 2.76 Å and 1 Tl at 2.67 Å"}, "lowest_mixture_of_other_formulas": [{"formula": "Ag3RhF6", "space_group": "P2_1/c", "share_of_atoms": 0.5, "formation_energy_eV_per_atom": -1.463, "structure_is_by_analogy": true}, {"formula": "Tl2AgRhF6", "space_group": "C2/m", "share_of_atoms": 0.5, "formation_energy_eV_per_atom": -1.802, "structure_is_from": "OQMD"}], "energy_above_that_mixture_meV_per_atom": 30}, "notes_on_the_results": {"notes": ["Through its 6 F, Tl shares edges with 6 Ag, and corners with 6 Rh. Through its 6 F, Ag shares a face with 1 Rh, edges with 3 Tl and 3 Ag, and corners with 3 Rh. Through its 6 F, Rh shares faces with 2 Ag, and corners with 6 Tl and 6 Ag.", "No moments survive from a start with parallel spins.", "The band gap is indirect, from the zone-boundary point k = (0, 0.5, 1) to the zone-boundary point k = (0.5, 0, 0.5). The least direct gap lies at the zone-boundary point k = (0.5, 0, 0.5). Here k is in the reciprocal axes of the conventional cell."]}, "run_times": {"relaxation_and_ground_state": ["The learned potential PET-MAD, first guess at the structure, which DFT may not use (10 atoms): 10 s on 4 vCPUs (AMD EPYC).", "Our DFT code, r²SCAN single point, 2 runs (10 atoms): 6 s (50 k-points) and 14 s (4×4×4 k-mesh, spin-polarised) on 4 vCPUs (Intel Xeon).", "Our DFT code, r²SCAN relaxation (10 atoms, 4×4×4 k-mesh, 9 steps): 20 s on 4 vCPUs (Intel Xeon).", "Our DFT code, r²SCAN relaxation (10 atoms, 7×7×7 k-mesh, 2 steps): 4 s on 16 vCPUs (AMD EPYC).", "Our DFT code, r²SCAN single point with band energies, 3 runs (10 atoms, 4×4×4 k-mesh): from 9 s (bands at 30 k-points) to 22 s (bands at 82 k-points) on 4 vCPUs (Intel Xeon), summing to 48 s.", "Our DFT code, r²SCAN+SOC single point with band energies (10 atoms, 50 k-points, bands at 10 k-points): 9 s on 16 vCPUs (Intel Xeon).", "Together these used 10 vCPU-minutes."]}}